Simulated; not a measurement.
{"formula": "Nb3Fe5Co3Al", "space_group": "P3m1", "property": "electric field gradients and quadrupole couplings", "method": {"name": "r²SCAN", "program": "dft", "known_error": "In our tests on 74 crystals, none a known magnet or with a U, 83 quadrupole couplings lay typically 10% from the measured ones, but small ones can be far off, and in four salts with nearly degenerate d orbitals Fe's Mössbauer splittings were mostly 1.6 to 3 times too large."}, "notes": ["The gradients are for atoms at rest. Vzz is the tensor's principal value of largest size. A coupling is the size of eQVzz/h, for the isotope's tabulated quadrupole moment Q (Stone, IAEA, INDC(NDS)-0833, 2021). A site's number counts its element's sites in the structure's order.", "The gradients are those of the magnetic state, whose order, uneven filling of the orbitals or slight distortion can give a site a gradient or an asymmetry that the structure's symmetry forbids. Where it makes a site's atoms differ, the largest is given. An NQR line leaves out the hyperfine field of that order, which would split it.", "The remaining notes are on the crystal's structure and ground state.", "r²SCAN puts the magnetic metals Cr, Fe and Co too low in energy beside many of their compounds, so one that has been made can seem unstable, most of all where that element is among its competing phases.", "r²SCAN can give a metal moments that are too large, or that the real one lacks, and can choose the wrong order."], "structure": {"cell": {"a": 4.838, "c": 7.752}, "sites": [["Nb", "1a", 0, 0, 0], ["Nb", "1a", 0, 0, 0.3809], ["Nb", "1b", "1/3", "2/3", 0.506], ["Fe", "1c", "2/3", "1/3", 0.426], ["Fe", "1c", "2/3", "1/3", 0.9483], ["Fe", "3d", 0.8344, 0.1656, 0.6913], ["Co", "3d", 0.4939, 0.5061, 0.188], ["Al", "1b", "1/3", "2/3", 0.8822]], "relaxed_in": "r²SCAN", "starting_structure": "a calculated one, made by putting other elements into a structure from the Materials Project or the Crystallography Open Database and relaxing it with the learned potential PET-OMat"}, "values": {"sites": {"Nb1": {"Vzz_1e21_V_per_m2": -1.33, "asymmetry": 0.0, "isotope": "93Nb", "quadrupole_coupling_size_MHz": 10.3, "highest_NQR_line_MHz": 1.71}, "Nb2": {"Vzz_1e21_V_per_m2": 1.76, "asymmetry": 0.0, "isotope": "93Nb", "quadrupole_coupling_size_MHz": 13.6, "highest_NQR_line_MHz": 2.27}, "Nb3": {"Vzz_1e21_V_per_m2": 1.95, "asymmetry": 0.0, "isotope": "93Nb", "quadrupole_coupling_size_MHz": 15.1, "highest_NQR_line_MHz": 2.51}, "Fe1": {"Vzz_1e21_V_per_m2": -4.58, "asymmetry": 0.0}, "Fe2": {"Vzz_1e21_V_per_m2": -6.89, "asymmetry": 0.0}, "Fe3": {"Vzz_1e21_V_per_m2": -5.04, "asymmetry": 0.4}, "Co": {"Vzz_1e21_V_per_m2": -2.37, "asymmetry": 0.16, "isotope": "59Co", "quadrupole_coupling_size_MHz": 24.1, "highest_NQR_line_MHz": 5.15}, "Al": {"Vzz_1e21_V_per_m2": -0.18, "asymmetry": 0.0, "Vzz_axis": "along c (towards a neighbouring Nb)", "isotope": "27Al", "quadrupole_coupling_size_MHz": 0.643, "highest_NQR_line_MHz": 0.193}}}, "ground_state": {"method": "r²SCAN", "program": "dft", "energy_above_hull_meV_per_atom": 118, "magnetic_order": "ferrimagnetic"}, "notes_on_the_results": {"notes": ["By Löwdin's projections, Al's p orbital along the axis of Vzz holds 0.92 electrons, and the two across it 0.91 each on average. These counts move charge from anions to cations, so they compare only between sites with like neighbours, and to about 0.03 electron. In our tests an imbalance of under 0.2 electron followed the gradient poorly.", "At Nb1, Nb2, Nb3, Fe1, Fe2, Fe3 and Co, a coarser mesh of k-points may change the gradient by up to a quarter, or by 0.04 × 10²¹ V/m² where it is small."]}, "run_times": {"this_property": ["r²SCAN single point with electric field gradients, 2 runs (12 atoms, spin-polarised): 62 s (700 k-points) and 2.2 min (1,352 k-points) on 16 vCPUs (AMD EPYC).", "r²SCAN single point (12 atoms, 800 k-points, spin-polarised): 87 s on 16 vCPUs (AMD EPYC).", "Together these used 75 vCPU-minutes."]}}